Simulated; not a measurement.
{"formula": "TlTiHF6", "space_group": "P1", "property": "band gap", "method": {"name": "HSE06, without phonons or spin–orbit coupling, but for the values that name the coupling", "program": "dft", "known_error": "We have no test on such crystals, and in our tests on other compounds of early transition metals HSE06 was usually wider than the measured gap, mostly an edge of absorption, by 0.4 to 1.0 eV."}, "notes": ["The change that spin–orbit coupling makes to the gap is from HSE06 made self-consistent with it.", "In our tests on five halides of Tl or Pb, HSE06's gap with the coupling was 0.4 to 1.0 eV narrower than the measured one.", "Coordinates of k are in the reciprocal axes of the conventional cell."], "caution": "The crystal's structure or ground state is in some doubt; see the notes after the results.", "values": {"band_gap_eV": 4.96, "gap_type": "indirect", "valence_top_at": "zone-boundary point k = (0.5, −0.5, 0.5)", "conduction_bottom_at": "zone-boundary point k = (0.5, 0, 0)", "least_direct_gap_eV": 5.02, "least_direct_gap_at": "zone-boundary point k = (0.5, −0.5, 0.5)", "band_gap_with_spin_orbit_eV": 4.95, "least_direct_gap_with_spin_orbit_eV": 5.02}, "structure": {"cell": {"a": 4.78, "b": 5.391, "c": 5.338, "alpha": 101.14, "beta": 95.48, "gamma": 97.44}, "sites": [["Tl", "1a", 0, 0, 0], ["Ti", "1a", 0.505, 0.4465, 0.5616], ["H", "1a", 0.0216, 0.6075, 0.3713], ["F", "1a", -0.186, 0.6832, 0.46], ["F", "1a", 0.212, 0.2247, 0.6148], ["F", "1a", 0.2043, 0.5432, 0.2932], ["F", "1a", 0.5753, 0.2224, 0.2785], ["F", "1a", 0.4205, 0.7382, 0.7602], ["F", "1a", 0.7511, 0.3871, 0.8086]], "relaxed_in": "r²SCAN", "starting_structure": "a calculated one from the Alexandria database"}, "ground_state": {"method": "r²SCAN", "program": "dft", "energy_above_hull_meV_per_atom": 11, "band_gap_eV": 3.98, "band_gap_with_spin_orbit_eV": 3.97, "magnetic_order": "none"}, "notes_on_the_results": {"notes": ["The remaining notes are on the crystal's structure and ground state.", "The crystal's relaxation moved far from the starting structure."]}, "run_times": {"this_property": ["HSE06 single point with band energies, 2 runs (9 atoms): 10 s (36 k-points, bands at 1 k-point) and 31 s (48 k-points, bands at 7 k-points) on 16 vCPUs (Intel Xeon).", "HSE06+SOC single point with band energies (9 atoms, 36 k-points, bands at 1 k-point): 28 s on 16 vCPUs (AMD EPYC).", "Together these used 18 vCPU-minutes."]}}